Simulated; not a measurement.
{"formula": "KIF4", "space_group": "I4/mcm", "property": "relaxed structure and formation energy", "method": {"name": "r²SCAN", "program": "dft", "known_error": "On oxides and halides in our tests, it missed measured formation enthalpies by 0.07 eV per atom and volumes by 1% on average. Its competing phases and elements may have used any of our builds. Put on one zero, their energies agreed within 0.13 meV per atom in nine of ten, but about one magnetic run in fifty ended in another state."}, "notes": ["A learned potential took the relaxation's first steps, and DFT finished it. No distortion of lower symmetry was looked for, except any that an order of spins or orbitals brings, so the crystal may be unstable against one.", "The values with spin–orbit coupling rest on a further run, with no atom moved. All the others leave it out.", "The hull is built from a list of measured and predicted phases of these elements, in the same method. Most of those were relaxed by a learned potential and then loosely by DFT, which in a few left the potential's cell as it was.", "The formation energy is relative to bcc K, solid I₂ and F₂ molecules.", "Our list of phases has no other structure of this formula, so none was compared.", "The gap of a halide in r²SCAN is typically 25 to 35% too narrow, by our tests."], "values": {"formation_energy_eV_per_atom": -2.044, "energy_above_hull_meV_per_atom": 0, "cohesive_energy_eV_per_atom": 2.98, "band_gap_eV": 3.45, "gap_is_direct": false, "least_direct_gap_eV": 3.46, "density_g_per_cm3": 3.52, "volume_Å3_per_atom": 19.03, "magnetic_order": "none", "formation_energy_with_spin_orbit_eV_per_atom": -2.045, "band_gap_with_spin_orbit_eV": 3.38, "least_direct_gap_with_spin_orbit_eV": 3.39, "dimensions_of_bonding": 3, "is_polar": false, "nearest_neighbours_Å": {"I–F": 2.04, "K–F": 2.76}, "neighbours": {"K": "8 F at 2.76 Å [KF₈ square antiprism]", "I": "4 F at 2.04 Å [IF₄ square]", "F": "1 I at 2.04 Å and 2 K at 2.76 Å"}, "lowest_mixture_of_other_formulas": [{"formula": "K2IF7", "space_group": "C2/c", "share_of_atoms": 0.8, "formation_energy_eV_per_atom": -2.247, "structure_is_from": "Alexandria"}, {"formula": "KI3F16", "space_group": "P2_1/c", "share_of_atoms": 0.133, "formation_energy_eV_per_atom": -1.844, "structure_is_from": "the Materials Project"}, {"formula": "I2", "share_of_atoms": 0.067}], "energy_above_that_mixture_meV_per_atom": 0}, "structure": {"cell": {"a": 6.338, "c": 11.369}, "sites": [["K", "4a", 0, 0, 0.25], ["I", "4d", 0, 0.5, 0], ["F", "16l", 0.1593, 0.6593, 0.1284]], "relaxed_in": "r²SCAN", "before_relaxation": {"source": "a calculated one, made by putting other elements into a structure from the Materials Project or the Crystallography Open Database and relaxing it with the learned potential PET-OMat", "space_group": "I4/mcm", "cell": {"a": 6.449, "c": 11.71}, "sites": [["K", "4a", 0, 0, 0.25], ["I", "4d", 0, 0.5, 0], ["F", "16l", 0.1587, 0.6587, 0.1253]]}}, "notes_on_the_results": {"notes": ["The relaxed crystal is itself among the listed phases, one built by analogy with a form of KBrF₄.", "No moments survive from a start with parallel spins.", "The band gap is indirect, from Γ to the zone-boundary point k = (0, 0, 1). The least direct gap lies at the zone-boundary point k = (0, 0, 1). Here k is in the reciprocal axes of the conventional cell."]}, "run_times": {"relaxation_and_ground_state": ["The learned potential PET-MAD, first guess at the structure, which DFT may not use (12 atoms): 13 s on 4 vCPUs (AMD EPYC).", "r²SCAN single point, 3 runs (12 atoms): from 5 s (3×3×3 k-mesh) to 11 s (200 k-points) on 4 vCPUs (Intel Xeon), summing to 25 s.", "r²SCAN relaxation (12 atoms, 36 k-points, 6 steps): 12 s on 4 vCPUs (Intel Xeon).", "r²SCAN single point with band energies, 3 runs (12 atoms, 36 k-points): from 7 s (bands at 6 k-points) to 14 s (bands at 16 k-points) on 4 vCPUs (Intel Xeon), summing to 34 s.", "r²SCAN+SOC single point with band energies (12 atoms, 3×3×3 k-mesh, bands at 10 k-points): 12 s on 16 vCPUs (Intel Xeon).", "Together these used 8.8 vCPU-minutes."]}}